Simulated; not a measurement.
{"formula": "C15H12N4O", "space_group": "P-1", "property": "electric field gradients and quadrupole couplings", "method": {"name": "r²SCAN+rVV10", "program": "dft", "known_error": "In our tests on 74 crystals, 83 quadrupole couplings of various elements lay typically 10% from the measured ones, and within 25% four times in five, though small ones can be far off."}, "notes": ["The gradients are for atoms at rest. Vzz is the tensor's principal value of largest size. A coupling is the size of eQVzz/h, for the isotope's tabulated quadrupole moment Q (Stone, IAEA, INDC(NDS)-0833, 2021). A site's number counts its element's sites in the structure's order.", "Our tests had no ²H, and no ¹⁴N in a molecule. Where water or a CH₃, NH₃ or NH₄ group turns, a measured coupling is an average, and can be far smaller.", "The remaining notes are on the crystal's structure and ground state.", "In a crystal of molecules, the gap in r²SCAN+rVV10 was typically 35 to 45% narrower than by G₀W₀ in our tests."], "values": {"sites": {"C1": {"Vzz_1e21_V_per_m2": 2.43, "asymmetry": 0.58}, "C2": {"Vzz_1e21_V_per_m2": 2.76, "asymmetry": 0.16}, "C3": {"Vzz_1e21_V_per_m2": 2.38, "asymmetry": 0.4}, "C4": {"Vzz_1e21_V_per_m2": 3.05, "asymmetry": 0.13}, "C5": {"Vzz_1e21_V_per_m2": 2.97, "asymmetry": 0.11}, "C6": {"Vzz_1e21_V_per_m2": 3.26, "asymmetry": 0.02}, "C7": {"Vzz_1e21_V_per_m2": 2.95, "asymmetry": 0.19}, "C8": {"Vzz_1e21_V_per_m2": 2.97, "asymmetry": 0.14}, "C9": {"Vzz_1e21_V_per_m2": -2.47, "asymmetry": 0.27}, "C10": {"Vzz_1e21_V_per_m2": 2.19, "asymmetry": 0.65}, "C11": {"Vzz_1e21_V_per_m2": 3.9, "asymmetry": 0.47}, "C12": {"Vzz_1e21_V_per_m2": 5.41, "asymmetry": 0.05}, "C13": {"Vzz_1e21_V_per_m2": 3.35, "asymmetry": 0.76}, "C14": {"Vzz_1e21_V_per_m2": 3.51, "asymmetry": 0.42}, "C15": {"Vzz_1e21_V_per_m2": 2.48, "asymmetry": 0.5}, "H1": {"Vzz_1e21_V_per_m2": 2.82, "asymmetry": 0.08, "isotope": "2H", "quadrupole_coupling_size_MHz": 0.195, "highest_NQR_line_MHz": 0.15}, "H2": {"Vzz_1e21_V_per_m2": 2.9, "asymmetry": 0.04, "isotope": "2H", "quadrupole_coupling_size_MHz": 0.2, "highest_NQR_line_MHz": 0.152}, "H3": {"Vzz_1e21_V_per_m2": 2.78, "asymmetry": 0.09, "isotope": "2H", "quadrupole_coupling_size_MHz": 0.192, "highest_NQR_line_MHz": 0.149}, "H4": {"Vzz_1e21_V_per_m2": 2.76, "asymmetry": 0.06, "isotope": "2H", "quadrupole_coupling_size_MHz": 0.191, "highest_NQR_line_MHz": 0.146}, "H5": {"Vzz_1e21_V_per_m2": 2.71, "asymmetry": 0.06, "isotope": "2H", "quadrupole_coupling_size_MHz": 0.187, "highest_NQR_line_MHz": 0.143}, "H6": {"Vzz_1e21_V_per_m2": 2.83, "asymmetry": 0.07, "isotope": "2H", "quadrupole_coupling_size_MHz": 0.196, "highest_NQR_line_MHz": 0.15}, "H7": {"Vzz_1e21_V_per_m2": 2.86, "asymmetry": 0.07, "isotope": "2H", "quadrupole_coupling_size_MHz": 0.197, "highest_NQR_line_MHz": 0.151}, "H8": {"Vzz_1e21_V_per_m2": 2.72, "asymmetry": 0.06, "isotope": "2H", "quadrupole_coupling_size_MHz": 0.188, "highest_NQR_line_MHz": 0.144}, "H9": {"Vzz_1e21_V_per_m2": 2.71, "asymmetry": 0.06, "isotope": "2H", "quadrupole_coupling_size_MHz": 0.187, "highest_NQR_line_MHz": 0.143}, "H10": {"Vzz_1e21_V_per_m2": 2.85, "asymmetry": 0.07, "isotope": "2H", "quadrupole_coupling_size_MHz": 0.197, "highest_NQR_line_MHz": 0.151}, "H11": {"Vzz_1e21_V_per_m2": 2.84, "asymmetry": 0.1, "isotope": "2H", "quadrupole_coupling_size_MHz": 0.196, "highest_NQR_line_MHz": 0.152}, "H12": {"Vzz_1e21_V_per_m2": 2.67, "asymmetry": 0.07, "isotope": "2H", "quadrupole_coupling_size_MHz": 0.185, "highest_NQR_line_MHz": 0.142}, "O": {"Vzz_1e21_V_per_m2": 16.6, "asymmetry": 0.55, "isotope": "17O", "quadrupole_coupling_size_MHz": 10.3, "highest_NQR_line_MHz": 2.93}, "N1": {"Vzz_1e21_V_per_m2": -11.3, "asymmetry": 0.03, "Vzz_axis": "at 71° to its shortest bond (to N)", "isotope": "14N", "quadrupole_coupling_size_MHz": 5.57, "highest_NQR_line_MHz": 4.23}, "N2": {"Vzz_1e21_V_per_m2": -10.2, "asymmetry": 0.21, "Vzz_axis": "at 52° to its shortest bond (to C)", "isotope": "14N", "quadrupole_coupling_size_MHz": 5.04, "highest_NQR_line_MHz": 4.04}, "N3": {"Vzz_1e21_V_per_m2": -9.38, "asymmetry": 0.34, "Vzz_axis": "at 57° to its shortest bond (to C)", "isotope": "14N", "quadrupole_coupling_size_MHz": 4.64, "highest_NQR_line_MHz": 3.87}, "N4": {"Vzz_1e21_V_per_m2": -9.84, "asymmetry": 0.39, "Vzz_axis": "at 58° to its shortest bond (to C)", "isotope": "14N", "quadrupole_coupling_size_MHz": 4.86, "highest_NQR_line_MHz": 4.12}}}, "structure": {"cell": {"a": 3.764, "b": 10.496, "c": 15.216, "alpha": 76.17, "beta": 84.34, "gamma": 81.23}, "sites": [["C", "2i", 0.0435, 0.31, 0.2064], ["C", "2i", 0.092, 0.3398, 0.2889], ["C", "2i", 0.0743, 0.8163, 0.7971], ["C", "2i", 0.1128, 0.4025, 0.1258], ["C", "2i", 0.1988, 0.46, 0.2908], ["C", "2i", 0.1947, 0.906, 0.7196], ["C", "2i", 0.2225, 0.5218, 0.1279], ["C", "2i", 0.2634, 0.5517, 0.2104], ["C", "2i", 0.2627, 0.0428, 0.8178], ["C", "2i", 0.2872, 0.0246, 0.728], ["C", "2i", 0.3181, 0.2605, 0.6434], ["C", "2i", 0.3242, 0.1686, 0.9241], ["C", "2i", 0.3863, 0.6944, 0.4953], ["C", "2i", 0.3993, 0.9107, 0.426], ["C", "2i", 0.4033, 0.1243, 0.6494], ["H", "2i", 0.048, 0.2688, 0.3523], ["H", "2i", 0.0791, 0.379, 0.0619], ["H", "2i", 0.0577, 0.1524, 0.955], ["H", "2i", 0.1596, 0.2976, 0.6976], ["H", "2i", 0.2113, 0.8834, 0.6532], ["H", "2i", 0.2337, 0.4825, 0.3551], ["H", "2i", 0.2755, 0.5919, 0.0645], ["H", "2i", 0.2977, 0.6201, 0.5526], ["H", "2i", 0.3194, 0.0142, 0.4277], ["H", "2i", 0.3507, 0.6448, 0.2121], ["H", "2i", 0.3695, 0.2698, 0.9192], ["H", "2i", 0.4751, 0.9013, 0.036], ["O", "2i", 0.3581, 0.1536, 0.8315], ["N", "2i", 0.0563, 0.8428, 0.879], ["N", "2i", 0.1541, 0.9543, 0.889], ["N", "2i", 0.2941, 0.8215, 0.4983], ["N", "2i", 0.4222, 0.3509, 0.5719]], "relaxed_in": "r²SCAN+rVV10", "starting_structure": "a measured one from the Crystallography Open Database"}, "ground_state": {"method": "r²SCAN+rVV10", "program": "dft", "energy_above_hull_meV_per_atom": 270, "magnetic_order": "none"}, "notes_on_the_results": {"notes": ["By Löwdin's projections, N1's p orbital along the axis of Vzz holds 1.59 electrons, and the two across it 1.07 each on average; N2's p orbital along the axis of Vzz holds 1.57 electrons, and the two across it 1.11 each on average; N4's p orbital along the axis of Vzz holds 1.62 electrons, and the two across it 1.13 each on average. These counts move charge from anions to cations, so they compare only between sites with like neighbours, and to about 0.03 electron. In our tests such counts followed large changes of a gradient, but not always those of about 10%."]}, "run_times": {"this_property": ["r²SCAN+rVV10 single point with electric field gradients (64 atoms, 80 k-points): 28 s on 16 vCPUs (AMD EPYC).", "r²SCAN+rVV10 single point (64 atoms, 80 k-points): 44 s on 16 vCPUs (AMD EPYC).", "Together these used 19 vCPU-minutes."]}}